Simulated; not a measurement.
{"formula": "Cs4MnGe3Br12", "space_group": "Im-3m", "property": "relaxed structure and formation energy", "method": {"name": "r²SCAN+U+rVV10 (U = 1.7 eV on Mn)", "program": "dft", "known_error": "On oxides and halides with a U in our tests, it missed measured formation enthalpies by 0.03 eV per atom and volumes by 2% on average. Its competing phases and elements may have used any of our builds. Put on one zero, their energies agreed within 0.13 meV per atom in nine of ten, but about one magnetic run in fifty ended in another state."}, "notes": ["A learned potential took the relaxation's first steps, and DFT finished it. No distortion of lower symmetry was looked for, except any that an order of spins or orbitals brings, so the crystal may be unstable against one.", "The hull is built from a list of measured and predicted phases of these elements, in the same method. Most of those were relaxed by a learned potential and then loosely by DFT, which in a few left the potential's cell as it was.", "The energies of the metals with a U, and of O₂, F₂ and Cl₂, each have a shift that is fitted to measured formation enthalpies.", "A label such as Br1 counts that element's sites, in the structure's order.", "Our list of phases has no other structure of this formula, so none was compared.", "In our tests on five chlorides and bromides, the gap in r²SCAN with a U was up to 1.5 eV too narrow.", "r²SCAN+U+rVV10 can choose the wrong magnetic order, or give one to a crystal that really has none."], "values": {"formation_energy_eV_per_atom": -1.321, "energy_above_hull_meV_per_atom": 19, "band_gap_eV": 1.69, "density_g_per_cm3": 4.48, "volume_Å3_per_atom": 32.69, "magnetic_order": "antiferromagnetic", "kind_of_order_is_decided_in_this_method": true, "net_moment_μB_per_formula_unit": 0.0, "dimensions_of_bonding": 3, "is_polar": false, "nearest_neighbours_Å": {"Mn–Br": 2.68, "Ge–Br": 2.73, "Cs–Br": 3.87}, "neighbours": {"Cs": "12 Br at 3.87 Å [CsBr₁₂ cuboctahedron]", "Mn": "6 Br at 2.68 Å [MnBr₆ octahedron]", "Ge": "6 Br (4 at 2.73 and 2 at 2.78 Å) [GeBr₆ octahedron]", "Br1": "2 Ge at 2.73 Å (180° apart) and 4 Cs at 3.87 Å", "Br2": "1 Mn at 2.68 Å, 1 Ge at 2.78 Å (Mn–Br–Ge 180°) and 4 Cs at 3.87 Å"}, "lowest_mixture_of_other_formulas": [{"formula": "CsGeBr3", "space_group": "R3m", "share_of_atoms": 0.75, "formation_energy_eV_per_atom": -1.239, "structure_is_from": "the Materials Project"}, {"formula": "CsMnBr3", "space_group": "P6_3/mmc", "share_of_atoms": 0.25, "formation_energy_eV_per_atom": -1.643, "structure_is_from": "the Materials Project"}], "energy_above_that_mixture_meV_per_atom": 19}, "structure": {"cell": {"a": 10.935}, "sites": [["Cs", "8c", 0.25, 0.25, 0.25], ["Mn", "2a", 0, 0, 0], ["Ge", "6b", 0, 0.5, 0.5], ["Br", "12d", 0.25, 0, 0.5], ["Br", "12e", 0.2455, 0, 0]], "relaxed_in": "r²SCAN+U+rVV10 (U = 1.7 eV on Mn)", "before_relaxation": {"source": "a calculated one from the Alexandria database", "space_group": "Im-3m", "cell": {"a": 11.132}, "sites": [["Cs", "8c", 0.25, 0.25, 0.25], ["Mn", "2a", 0, 0, 0], ["Ge", "6b", 0, 0.5, 0.5], ["Br", "12d", 0.25, 0, 0.5], ["Br", "12e", 0.2436, 0, 0]]}}, "notes_on_the_results": {"notes": ["Through its 6 Br, Mn shares corners with 6 Ge. Through its 6 Br, Ge shares corners with 2 Mn and 4 Ge (Ge–Br–Ge 180°). That count leaves out Cs.", "The formation energy is relative to bcc Cs, Mn's fitted energy, diamond Ge and solid Br₂.", "Occupations of the d shells' natural orbitals, out of 1 for each spin, with U = 1.7 eV on Mn: Mn, majority 1.00 × 3, 0.99 × 2 and minority 0.10 × 2, 0.03 × 3.", "Whether the band gap is direct is left open, since the calculated cell, of 40 atoms, is nearly 8 copies of a smaller one, whose bands it folds together."]}, "run_times": {"relaxation_and_ground_state": ["The learned potential PET-OMat, first guess at the structure, which DFT may not use (20 atoms): 11 s on 4 vCPUs (AMD EPYC).", "r²SCAN+U+rVV10 single point, 3 runs (20 atoms, spin-polarised): from 15 s (3×3×3 k-mesh, light settings) to 29 s (3×3×3 k-mesh) on 4 vCPUs, summing to 63 s.", "r²SCAN+U+rVV10 single point, 4 runs (spin-polarised): from 7 s (40 atoms, 2×2×2 k-mesh, light settings) to 49 s (40 atoms, 32 k-points) on 16 vCPUs, summing to 88 s.", "r²SCAN+U+rVV10 relaxation (20 atoms, 3×3×3 k-mesh, spin-polarised, 4 steps): 12 s on 16 vCPUs (AMD EPYC).", "r²SCAN+U+rVV10 single point (40 atoms, 32 k-points, spin-polarised): 17 min on 16 vCPUs (Intel Xeon).", "r²SCAN+U+rVV10 single point with band energies, 2 runs (40 atoms, 32 k-points, spin-polarised): 75 s (bands at 4 k-points) and 91 s (bands at 23 k-points) on 16 vCPUs (Intel Xeon).", "Together these used 5.7 vCPU-hours."]}}